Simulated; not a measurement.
{"step": "SiBr3* → SiBr2* + Br*", "face": "W(110)", "about": "Part of a network of reactions for the thermal atomic layer deposition of W on itself. The slab was cut from the crystal at rev-vdW-DF2's lattice (a = 3.172 Å), and is 6.7 Å thick, with its lowest 50% of atoms held. In rev-vdW-DF2's tests of this slab with Cl, CO and an adatom, a finer k-mesh than the energies' moved an energy of adsorption by up to 0.04 eV (2.1%), a wider cell (where the site was the same) by 0.010 eV (0.5%), and more held layers by 0.02 eV (0.8%), where the percentages are of those energies' mean size.", "method": "Plane-wave PAW DFT in our DFT code. rev-vdW-DF2 made the structures and vibrations, from starts that learned potentials proposed, and r²SCAN+rVV10, optB88-vdW and RPBE are single points on those structures. optB88-vdW is close kin to rev-vdW-DF2, so their agreement shows little, and RPBE has no dispersion, so it binds large fragments too weakly. A star marks what is adsorbed. Each fragment is alone in its cell on a clean face, where a film that grows is crowded and rough. Energies are electronic, with no zero-point energy unless they say so. The slab is W64, with its lowest 32 atoms held, in a cell of 1.14 nm² by 25 Å, with a dipole correction. Its k-mesh is 3×3 for structures and 3×3 for energies, which are extrapolated from a Gaussian smearing of 0.2 eV. Each energy had a search for lower electronic states. rev-vdW-DF2's also tested for a magnet, and the other methods have spin only where it found one. Wavenumbers are with the slab held still, so by the reduced mass the stretch of a bond to one of its atoms is too low, by up to about half where that atom is much the lighter. Reactants and products are each at their lowest found, and apart, from runs that aren't among those timed here. Atoms count as bonded within 1.22 times the sum of their covalent radii plus 0.1 Å, and hollows of different stacking aren't told apart.", "search": "The learned potential PET-MAD began 18 scans and 40 guesses with the bonds half made, and refined the lowest, which it also tried at 24 other places. Another learned potential climbed from 32 copies of the lowest tops. DFT tried 1 of the lowest paths, and a lower one may exist. Moves between sites and conformers are taken to be faster than the step. One calculator jumped between all these structures, which is the likely cause of any warning on its trajectory's energy.", "known_errors": ["Against 15 barriers of small molecules on Ru, Rh, Ir and NiAl, derived from measurements (three are those of functionals that match molecular beams, one of them RPBE), the mean absolute error was 0.41 eV (46% of the mean size) in rev-vdW-DF2, 0.50 (55%) in r²SCAN+rVV10, 0.35 (39%) in optB88-vdW and 0.16 (18%) in RPBE. On average rev-vdW-DF2 put the 7 from the gas 0.56 eV (77%) too low, the 5 splittings on the surface 0.29 eV (31%) too low and the 3 recombinations 0.28 eV (22%) too high. In rev-vdW-DF2, 29 differences between them of over 0.2 eV (0.87 on average) were 58% off, and 86% had the right sign. So rev-vdW-DF2 missed our pass mark (0.2 eV and 25%, with differences under 50% off and 85% right in sign). RPBE met it. Trends between faces are barely tested. No measured case had a halogen, a precursor or a large ligand, or was on Mo or a silicide.", "A random 162 steps were searched again on PET-MAD alone, about three times as hard and from another seed. In rev-vdW-DF2 its top was over 0.1 eV lower (about 14% of a typical barrier) in 24, and that much higher in 11. Only 10 of the lower ones were converged saddles that lead to the products, and those were at most 0.5 eV lower.", "As a test of the program alone, VASP made r²SCAN+rVV10 single points on the same structures for 1099 steps of smaller fragments without spin. Its barriers differed from our DFT code's by a mean 0.004 eV (0.6% of their mean size), and by at most 0.03."], "outcome": "The top is a saddle that was converged on DFT's forces, with a negative curvature along its mode. DFT relaxations from its two sides gave the structures before and after it. Those could stop at 0.05 eV/Å, so either may be a shelf and no true minimum.", "top_above_the_reactants_eV": {"rev-vdW-DF2": 0.01, "r²SCAN+rVV10": 0.0, "optB88-vdW": 0.03, "RPBE": 0.04, "range": "0.04 eV, of values near zero (0.03 eV without RPBE)"}, "rates": {"about": "By transition-state theory, at kT/h over the highest in free energy of the top and the two sides, with no tunnelling, diffusion or count of equivalent paths. Where two fragments meet, a constant is per site, and is to be multiplied by both coverages. The adsorbate's atoms vibrate harmonically on a rigid slab, with imaginary modes and those under 50 cm⁻¹ raised to that, which understates the entropy of what is loosely bound.", "°C": [200, 300, 400], "forward": {"rev-vdW-DF2_zero_point_change_to_the_top_eV": -0.01, "rev-vdW-DF2_prefactor_over_the_top_at_300_°C_per_s": "1.8e+12", "log10_rate_constant_per_s": {"rev-vdW-DF2": [12.2, 12.2, 12.2], "r²SCAN+rVV10": [12.3, 12.3, 12.3], "optB88-vdW": [12.0, 12.1, 12.1], "RPBE": [11.9, 12.0, 12.0], "range": [0.4, 0.3, 0.3], "range_without_RPBE": [0.3, 0.2, 0.2]}}}, "in_rev-vdW-DF2": {"apart": {"SiBr3*": "Si to 1 W; Br to 1 W (×2)", "Br*": "Br to 3 W"}, "along_the_path": {"before": {"eV_against_the_top_on_the_structures_mesh": -0.01, "parting_Si2–Br4_Å": 2.43, "bonded": "Si to 1 W; Br to 1 W (×2)"}, "top": {"eV_against_the_top_on_the_structures_mesh": 0.0, "parting_Si2–Br4_Å": 2.5, "bonded": "Si to 2 W; Br to 1 W (×2)"}, "after": {"eV_against_the_top_on_the_structures_mesh": -2.46, "parting_Si2–Br4_Å": 3.95, "bonded": "Si to 4 W; Br to 3 W (×2)"}}, "at_the_top": {"bonds_to_the_slab_Å": {"Si2–W(s)": [2.43, 3.12], "Br3–W(s)": [2.74], "Br4–W(s)": [2.68]}, "own_bonds_Å": {"Br1–Si2": 2.26, "Si2–Br3": 2.42, "Si2–Br4": 2.5}, "bader_charge_e": -0.56, "bader_charges_e": {"Br1": -0.62, "Si2": 1.12, "Br3": -0.55, "Br4": -0.52}, "work_function_eV": {"clean": 5.02, "with_it": 4.96}, "d_band_centre_of_the_bonded_atoms_when_clean_eV": 0.0, "largest_move_of_a_slab_atom_Å": 0.08, "wavenumbers_cm-1": "23i 25 30 55 90 96 102 115 144 212 274 425", "structure_Å": "Br1 0.00 0.00 4.28; Si2 -1.09 0.25 2.32; Br3 -3.27 -0.70 2.75; Br4 -1.94 2.57 2.67; W(s) -0.44 -0.23 0.02; W(s) -1.36 2.38 0.06; W(s) -3.27 -0.27 0.04"}}, "notes": ["SiBr2* has no energy, as it relaxed to 2 Br* + Si*.", "Past the top further bonds part, to give SiBr* + 2 Br*, so the path doesn't end at the equation's products, and any backward rate follows only from detailed balance."], "run_times": ["a search for a fragment's poses with the learned potential PET-MAD (68 atoms): 276 s on 16 vCPUs (AMD EPYC).", "a search for a step's saddles with the learned potential PET-MAD (68 atoms): 777 s on 16 vCPUs (AMD EPYC).", "rev-vdW-DF2 search for a saddle and its ends in our DFT code, with the learned potential PET-MAD choosing the steps, 2 runs (68 atoms): 1,786 to 2,385 s each on 16 vCPUs (AMD EPYC, Intel Xeon).", "rev-vdW-DF2 relaxation of a slab in our DFT code (64 atoms): 78 s on 16 vCPUs (Intel Xeon).", "rev-vdW-DF2 single point on a slab in our DFT code, with a search for lower electronic states, 3 runs (64 to 68 atoms): 122 to 322 s each on 16 vCPUs (AMD EPYC, Intel Xeon).", "r²SCAN+rVV10 single point on a slab in our DFT code, with a search for lower electronic states, 2 runs (64 to 68 atoms): 151 to 168 s each on 16 vCPUs (AMD EPYC).", "optB88-vdW single point on a slab in our DFT code, with a search for lower electronic states, 2 runs (64 to 68 atoms): 45 to 72 s each on 16 vCPUs (AMD EPYC, Intel Xeon).", "RPBE single point on a slab in our DFT code, with a search for lower electronic states, 2 runs (64 to 68 atoms): 29 to 46 s each on 16 vCPUs (AMD EPYC).", "searches for saddles and their ends with a learned potential, and not DFT (68 atoms): 32 s on one shared H100.", "rev-vdW-DF2 force constants of an adsorbate by finite differences in our DFT code (68 atoms): 715 s on 16 vCPUs (AMD EPYC)."]}